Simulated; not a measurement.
{"material": "NaTaO₃/K₀.₅Na₀.₅TaO₃ on NaTaO₃(001)", "family": "junctions of perovskite oxides", "design": {"substrate": "NaTaO3", "face": "001", "first": "NaTaO3", "second": "K0.5Na0.5TaO3"}, "junction": "NaTaO₃/K₀.₅Na₀.₅TaO₃ on NaTaO₃(001)", "structure": "perovskite", "substrate": "NaTaO₃", "face": "(001)", "method": {"program": "dft", "version": "0.2.0 for most permittivities and relaxations of superlattices", "settings": "PAW at 520 eV. Each layer is relaxed in r²SCAN as a strained bulk crystal. Its band edges are those of a dielectric-dependent hybrid, which is PBE0 with its share of exact exchange set once to the inverse of the layer's electronic permittivity in r²SCAN. r²SCAN adds the shifts from a finer k-mesh and from spin–orbit coupling. The potentials at the atoms of an r²SCAN superlattice line up the two layers, whose middles are held while the interfaces relax, and the barriers are the mean of its two interfaces'."}, "check_against_measurements": {"summary": "The barrier for holes was compared with five measured junctions (Schafranek et al., 2011; Treske et al., 2015; Baniecki et al., 2017; Kim et al., 2019; Hoffmann et al., 2026), which are too few for a verdict. Two of the five are photoemission values that their authors think 0.3 and 0.4 eV too small, and two more junctions were left out since laboratories disagree. Its mean error was 0.58 eV in a value, more than the measured values' mean size of 0.34 eV, and 0.43 eV in a change between two junctions, which beats predicting no change (0.73 eV) only through one of the five. Two barriers calculated as 1.1 eV were measured as 0.16 and 0.30 eV, and one calculated as −0.54 eV as 0.15 eV. HSE06, which hadn't been chosen beforehand, did better on the same five, with 0.37 eV in a value and 0.16 eV in a change. The barrier for electrons did worse than predicting no change, with a mean error of 1.2 eV on six junctions, whose values were derived from valence offsets and gaps, or from tunnelling fits that their authors call underestimates (Kim et al., 2017 and 2019; Cho et al., 2021). Alloys and the gaps are unchecked.", "properties": {"barrier for holes": {"bar": "missed, with too few cases, an error in a change of 0.43 eV, against a bar of 0.35 and 0.73 for predicting no change, and an error in a value of 0.58 eV, against a bar of 0.17", "least_change_taken_as_resolved": "0.75 eV"}}, "failed": {"barrier for electrons": "an error in a change of 0.83 eV, against a bar of 0.13 and 0.27 for predicting no change"}}, "warnings": "An alloy is one small ordered cell, the interfaces are undoped, and the atoms don't vibrate. Whether a layer could be grown, or would relax its strain, separate or take another structure, is untested. Each bulk layer keeps a centre of inversion, so a ferroelectric is calculated unpolarised. The superlattice's free planes can polarise. In five junctions with a titanate, barring their moves in the plane changed the r²SCAN line-up by up to 0.05 eV. Relaxed in the DFT code's r²SCAN, eleven alloys' lattice constants lay from 0.1% below to 0.8% above the interpolated ones, so an alloy's strains can be out by that much. Two B cations in equal amounts are in rock-salt order, whose gap may be far from a random alloy's. The layers share an AO plane at one interface and a BO₂ plane at the other, and the barriers are the mean of the two. Those planes leave no charge even where the cations' valences differ, so any electron gas is left out.", "definitions": "The barrier for electrons is the second layer's conduction edge less the first's, and that for holes is the first's valence edge less the second's. Of the four methods, the last is the result, and the only one that the check against measurements speaks of. The substrate only sets the lattice in the plane. Strain is positive under tension, against a lattice that in an alloy is interpolated linearly between calculated ones.", "barriers_from_the_first_layer_into_the_second_eV": {"r²SCAN": {"electrons": -0.211, "holes": -0.143}, "HSE06": {"electrons": -0.229, "holes": -0.149}, "dielectric-dependent hybrid": {"electrons": -0.235, "holes": -0.159}, "that hybrid with spin–orbit coupling": {"electrons": -0.27, "holes": -0.16}}, "calculated_alignment": "straddling (type I)", "layers": [{"material": "NaTaO₃", "is_an_ordered_model_of_an_alloy": false, "strains_along_the_cell_vectors_in_the_plane_percent": [0.0, 0.0], "principal_strains_in_the_plane_percent": [0.0, 0.0], "strain_along_the_growth_percent": 0.16, "mean_bonds_A": {"Ta–O": 1.981}, "mean_B_O_B_angles_degrees": {"in the plane": 156.8, "across the plane": 158.1}, "electronic_permittivity_r2scan": 4.75, "share_of_exact_exchange": 0.211, "orbitals_of_the_edges_r2scan": {"valence": {"O 2p": 0.992, "Ta 5d": 0.005}, "conduction": {"O 2p": 0.016, "Ta 5d": 0.984}}, "gap_eV": {"r²SCAN": 3.199, "HSE06": 4.18, "dielectric-dependent hybrid": 4.585, "that hybrid with spin–orbit coupling": 4.481}, "structure_before_relaxing_A": {"symbols": ["O", "O", "O", "O", "O", "O", "O", "O", "O", "O", "O", "O", "Ta", "Ta", "Ta", "Ta", "Na", "Na", "Na", "Na"], "cell": [[5.49, 0.0, 0.0], [0.0, 5.49, 0.0], [0.0, 0.0, 7.765]], "positions": [[1.23525, 1.50975, -0.194101], [3.98025, 1.23525, 0.194101], [1.50975, 4.25475, -0.194101], [4.25475, 3.98025, 0.194101], [0.274534, 0.0, 1.94125], [2.470466, 2.745, 1.94125], [1.23525, 1.50975, 4.076601], [3.98025, 1.23525, 3.688399], [1.50975, 4.25475, 4.076601], [4.25475, 3.98025, 3.688399], [-0.274534, 0.0, 5.82375], [3.019534, 2.745, 5.82375], [0.0, 0.0, 0.0], [2.745, 2.745, 0.0], [0.0, 0.0, 3.8825], [2.745, 2.745, 3.8825], [2.745, 0.0, 1.94125], [0.0, 2.745, 1.94125], [2.745, 0.0, 5.82375], [0.0, 2.745, 5.82375]]}, "structure_after_relaxing_A": {"symbols": ["O", "O", "O", "O", "O", "O", "O", "O", "O", "O", "O", "O", "Ta", "Ta", "Ta", "Ta", "Na", "Na", "Na", "Na"], "cell": [[5.49, 0.0, 0.0], [0.0, 5.49, 0.0], [0.0, 0.0, 7.777062]], "positions": [[1.161782, 1.581372, 7.510823], [3.906782, 1.163628, 0.266239], [1.583218, 4.326372, 7.510823], [4.328218, 3.908628, 0.266239], [0.368506, 0.07381, 1.944266], [2.376494, 2.81881, 1.944266], [1.161782, 1.581372, 4.15477], [3.906782, 1.163628, 3.622292], [1.583218, 4.326372, 4.15477], [4.328218, 3.908628, 3.622292], [5.121494, -0.07381, 5.832797], [3.113506, 2.67119, 5.832797], [0.0, 0.0, 0.0], [2.745, 2.745, 0.0], [0.0, 0.0, 3.888531], [2.745, 2.745, 3.888531], [2.760424, -0.127919, 1.944266], [-0.015424, 2.617081, 1.944266], [2.729576, 0.127919, 5.832797], [0.015424, 2.872919, 5.832797]]}}, {"material": "K₀.₅Na₀.₅TaO₃", "is_an_ordered_model_of_an_alloy": true, "strains_along_the_cell_vectors_in_the_plane_percent": [-1.38, -1.38], "principal_strains_in_the_plane_percent": [-1.38, -1.38], "strain_along_the_growth_percent": 1.59, "mean_bonds_A": {"Ta–O": 1.972}, "mean_B_O_B_angles_degrees": {"in the plane": 164.9, "across the plane": 179.8}, "electronic_permittivity_r2scan": 4.78, "share_of_exact_exchange": 0.209, "orbitals_of_the_edges_r2scan": {"valence": {"O 2p": 0.999}, "conduction": {"O 2p": 0.019, "Ta 5d": 0.981}}, "gap_eV": {"r²SCAN": 2.845, "HSE06": 3.802, "dielectric-dependent hybrid": 4.191, "that hybrid with spin–orbit coupling": 4.052}, "structure_before_relaxing_A": {"symbols": ["O", "O", "O", "O", "O", "O", "O", "O", "O", "O", "O", "O", "Ta", "Ta", "Ta", "Ta", "K", "Na", "K", "Na"], "cell": [[5.49, 0.0, 0.0], [0.0, 5.49, 0.0], [0.0, 0.0, 7.939069]], "positions": [[1.23525, 1.50975, -0.198475], [3.98025, 1.23525, 0.198475], [1.50975, 4.25475, -0.198475], [4.25475, 3.98025, 0.198475], [0.274503, 0.0, 1.984767], [2.470497, 2.745, 1.984767], [1.50975, 1.23525, 4.168009], [4.25475, 1.50975, 3.77106], [1.23525, 3.98025, 4.168009], [3.98025, 4.25475, 3.77106], [-0.274503, 0.0, 5.954302], [3.019503, 2.745, 5.954302], [0.0, 0.0, 0.0], [2.745, 2.745, 0.0], [0.0, 0.0, 3.969535], [2.745, 2.745, 3.969535], [2.745, 0.0, 1.984767], [0.0, 2.745, 1.984767], [2.745, 0.0, 5.954302], [0.0, 2.745, 5.954302]]}, "structure_after_relaxing_A": {"symbols": ["O", "O", "O", "O", "O", "O", "O", "O", "O", "O", "O", "O", "Ta", "Ta", "Ta", "Ta", "K", "Na", "K", "Na"], "cell": [[5.49, 0.0, 0.0], [0.0, 5.49, 0.0], [0.0, -0.000289, 7.998264]], "positions": [[1.175505, 1.569211, 7.995831], [3.950435, 1.205438, 0.001788], [1.539565, 4.284273, 7.996476], [4.314495, 3.9205, 0.002433], [0.002383, -7.2e-05, 1.999566], [2.741304, 2.744928, 1.999566], [1.539565, 1.205294, 4.00092], [4.314495, 1.569356, 3.996699], [1.175505, 3.920356, 4.001565], [3.950435, 4.284417, 3.997344], [5.487617, -0.000216, 5.998698], [2.748696, 2.744784, 5.998698], [-0.0, -0.0, -0.0], [2.745, 2.745, 0.0], [-0.0, -0.000144, 3.999132], [2.745, 2.744856, 3.999132], [2.74505, -7.2e-05, 1.999566], [0.001166, 2.744928, 1.999566], [2.74495, -0.000216, 5.998698], [-0.001166, 2.744784, 5.998698]]}}], "superlattice": {"thicknesses_A": {"K₀.₅Na₀.₅TaO₃": 22.0, "NaTaO₃": 25.3}, "atoms_held": [1, 3, 6, 8, 11, 14, 17, 20, 23, 26, 29, 31, 34, 36, 39, 42, 45, 48, 51, 53, 56, 59, 63, 66, 70, 73, 76, 79, 82, 85, 89, 92, 95, 98, 102, 105, 108, 111, 115, 118], "structure_before_relaxing_A": {"symbols": ["O", "O", "O", "O", "O", "O", "O", "O", "O", "O", "O", "O", "O", "O", "O", "O", "O", "O", "O", "O", "O", "O", "O", "O", "O", "O", "O", "O", "O", "O", "O", "O", "O", "Ta", "Ta", "Ta", "Ta", "Ta", "Ta", "Ta", "Ta", "Ta", "Ta", "Ta", "K", "K", "K", "Na", "Na", "Na", "K", "K", "Na", "Na", "Na", "O", "O", "O", "O", "O", "O", "O", "O", "O", "O", "O", "O", "O", "O", "O", "O", "O", "O", "O", "O", "O", "O", "O", "O", "O", "O", "O", "O", "O", "O", "O", "O", "O", "O", "O", "O", "O", "O", "O", "Ta", "Ta", "Ta", "Ta", "Ta", "Ta", "Ta", "Ta", "Ta", "Ta", "Ta", "Ta", "Ta", "Na", "Na", "Na", "Na", "Na", "Na", "Na", "Na", "Na", "Na", "Na", "Na", "Na"], "cell": [[5.49, 0.0, 0.0], [0.0, 5.49, 0.0], [0.0, -0.000795, 47.270678]], "positions": [[1.175505, 1.568705, 47.268244], [1.175505, 1.569211, 7.995831], [1.175505, 1.568922, 15.994095], [3.950435, 1.205149, 8.000052], [3.950435, 1.20486, 15.998316], [1.539565, 4.283767, 47.26889], [1.539565, 4.284273, 7.996476], [1.539565, 4.283984, 15.99474], [4.314495, 3.920211, 8.000697], [4.314495, 3.919922, 15.998961], [0.002383, 5.489928, 1.999566], [0.002383, 5.489639, 9.99783], [0.002383, 5.48935, 17.996094], [2.741304, 2.744928, 1.999566], [2.741304, 2.744639, 9.99783], [2.741304, 2.74435, 17.996094], [1.539565, 1.205294, 4.00092], [1.539565, 1.205005, 11.999184], [1.539565, 1.204716, 19.997448], [4.314495, 1.569356, 3.996699], [4.314495, 1.569067, 11.994963], [4.314495, 1.568778, 19.993227], [1.175505, 3.920356, 4.001565], [1.175505, 3.920067, 11.999829], [1.175505, 3.919778, 19.998093], [3.950435, 4.284417, 3.997344], [3.950435, 4.284128, 11.995608], [3.950435, 4.283839, 19.993872], [5.487617, 5.489784, 5.998698], [5.487617, 5.489495, 13.996962], [2.748696, 2.744784, 5.998698], [2.748696, 2.744495, 13.996962], [2.748696, 2.744206, 21.995226], [0.0, -0.0, -0.0], [0.0, 5.489711, 7.998264], [0.0, 5.489422, 15.996528], [2.745, 2.744711, 7.998264], [2.745, 2.744422, 15.996528], [0.0, 5.489856, 3.999132], [0.0, 5.489567, 11.997396], [0.0, 5.489278, 19.99566], [2.745, 2.744856, 3.999132], [2.745, 2.744567, 11.997396], [2.745, 2.744278, 19.99566], [2.74505, 5.489928, 1.999566], [2.74505, 5.489639, 9.99783], [2.74505, 5.48935, 17.996094], [0.001166, 2.744928, 1.999566], [0.001166, 2.744639, 9.99783], [0.001166, 2.74435, 17.996094], [2.74495, 5.489784, 5.998698], [2.74495, 5.489495, 13.996962], [5.488834, 2.744784, 5.998698], [5.488834, 2.744495, 13.996962], [5.488834, 2.744206, 21.995226], [1.161782, 1.580577, 23.673252], [1.161782, 1.580577, 31.450314], [1.161782, 1.580577, 39.227376], [3.906782, 1.162833, 24.20573], [3.906782, 1.162833, 31.982792], [3.906782, 1.162833, 39.759854], [3.906782, 1.163628, 0.266239], [1.583218, 4.325577, 23.673252], [1.583218, 4.325577, 31.450314], [1.583218, 4.325577, 39.227376], [4.328218, 3.907833, 24.20573], [4.328218, 3.907833, 31.982792], [4.328218, 3.907833, 39.759854], [4.328218, 3.908628, 0.266239], [0.368506, 0.073015, 25.883757], [0.368506, 0.073015, 33.660819], [0.368506, 0.073015, 41.437881], [2.376494, 2.818015, 25.883757], [2.376494, 2.818015, 33.660819], [2.376494, 2.818015, 41.437881], [1.161782, 1.580577, 28.094261], [1.161782, 1.580577, 35.871323], [1.161782, 1.580577, 43.648385], [3.906782, 1.162833, 27.561783], [3.906782, 1.162833, 35.338845], [3.906782, 1.162833, 43.115907], [1.583218, 4.325577, 28.094261], [1.583218, 4.325577, 35.871323], [1.583218, 4.325577, 43.648385], [4.328218, 3.907833, 27.561783], [4.328218, 3.907833, 35.338845], [4.328218, 3.907833, 43.115907], [5.121494, 5.415395, 21.995226], [5.121494, 5.415395, 29.772288], [5.121494, 5.415395, 37.54935], [5.121494, 5.415395, 45.326412], [3.113506, 2.670395, 29.772288], [3.113506, 2.670395, 37.54935], [3.113506, 2.670395, 45.326412], [0.0, 5.489205, 23.939491], [0.0, 5.489205, 31.716553], [0.0, 5.489205, 39.493615], [2.745, 2.744205, 23.939491], [2.745, 2.744205, 31.716553], [2.745, 2.744205, 39.493615], [2.745, 2.745, -0.0], [0.0, 5.489205, 27.828022], [0.0, 5.489205, 35.605084], [0.0, 5.489205, 43.382146], [2.745, 2.744205, 27.828022], [2.745, 2.744205, 35.605084], [2.745, 2.744205, 43.382146], [2.760424, 5.361286, 25.883757], [2.760424, 5.361286, 33.660819], [2.760424, 5.361286, 41.437881], [5.474576, 2.616286, 25.883757], [5.474576, 2.616286, 33.660819], [5.474576, 2.616286, 41.437881], [2.729576, 0.127124, 21.995226], [2.729576, 0.127124, 29.772288], [2.729576, 0.127124, 37.54935], [2.729576, 0.127124, 45.326412], [0.015424, 2.872124, 29.772288], [0.015424, 2.872124, 37.54935], [0.015424, 2.872124, 45.326412]]}, "structure_after_relaxing_A": {"symbols": ["O", "O", "O", "O", "O", "O", "O", "O", "O", "O", "O", "O", "O", "O", "O", "O", "O", "O", "O", "O", "O", "O", "O", "O", "O", "O", "O", "O", "O", "O", "O", "O", "O", "Ta", "Ta", "Ta", "Ta", "Ta", "Ta", "Ta", "Ta", "Ta", "Ta", "Ta", "K", "K", "K", "Na", "Na", "Na", "K", "K", "Na", "Na", "Na", "O", "O", "O", "O", "O", "O", "O", "O", "O", "O", "O", "O", "O", "O", "O", "O", "O", "O", "O", "O", "O", "O", "O", "O", "O", "O", "O", "O", "O", "O", "O", "O", "O", "O", "O", "O", "O", "O", "O", "Ta", "Ta", "Ta", "Ta", "Ta", "Ta", "Ta", "Ta", "Ta", "Ta", "Ta", "Ta", "Ta", "Na", "Na", "Na", "Na", "Na", "Na", "Na", "Na", "Na", "Na", "Na", "Na", "Na"], "cell": [[5.49, 0.0, 0.0], [0.0, 5.49, 0.0], [0.0, -0.000795, 47.270678]], "positions": [[1.187826, 1.559425, 47.146202], [1.175505, 1.569211, 7.995831], [1.168593, 1.566201, 15.976224], [3.950435, 1.205149, 8.000052], [3.953776, 1.211968, 16.027278], [1.603708, 4.318881, 47.107502], [1.539565, 4.284273, 7.996476], [1.536038, 4.283438, 15.963586], [4.314495, 3.920211, 8.000697], [4.299981, 3.924564, 16.022663], [0.088459, 5.522076, 2.011385], [0.002383, 5.489639, 9.99783], [0.064551, 5.435034, 17.997215], [2.59944, 2.735137, 2.008622], [2.741304, 2.744639, 9.99783], [2.634335, 2.748207, 17.998533], [1.531731, 1.20241, 4.05195], [1.539565, 1.205005, 11.999184], [1.602483, 1.141239, 20.144519], [4.293954, 1.554971, 3.955649], [4.314495, 1.569067, 11.994963], [4.3733, 1.611411, 19.820077], [1.168035, 3.918543, 4.052086], [1.175505, 3.920067, 11.999829], [1.162792, 3.891219, 20.107196], [3.955336, 4.267464, 3.962907], [3.950435, 4.284128, 11.995608], [3.909935, 4.322772, 19.976272], [5.463816, 5.500112, 6.00245], [5.487617, 5.489495, 13.996962], [2.772705, 2.744968, 6.001575], [2.748696, 2.744495, 13.996962], [2.990423, 2.685016, 21.962171], [-0.004652, 0.002595, 0.013645], [0.0, 5.489711, 7.998264], [0.003553, 5.489466, 15.9982], [2.745, 2.744711, 7.998264], [2.737027, 2.746237, 15.997682], [0.002825, 5.484956, 4.004089], [0.0, 5.489567, 11.997396], [-0.000139, 5.500453, 19.997638], [2.73485, 2.738597, 4.004779], [2.745, 2.744567, 11.997396], [2.76157, 2.74488, 19.99611], [2.746416, 5.479025, 2.010231], [2.74505, 5.489639, 9.99783], [2.748616, 5.498029, 17.997705], [0.036532, 2.711878, 2.04478], [0.001166, 2.744639, 9.99783], [0.027736, 2.784052, 17.972764], [2.747169, 5.480671, 6.00142], [2.74495, 5.489495, 13.996962], [5.478497, 2.732427, 6.006154], [5.488834, 2.744495, 13.996962], [5.454558, 2.739279, 21.930141], [1.115341, 1.653753, 23.742058], [1.161782, 1.580577, 31.450314], [1.159447, 1.581184, 39.222385], [3.889071, 1.16786, 24.151763], [3.906782, 1.162833, 31.982792], [3.900084, 1.154759, 39.750978], [3.926158, 1.155168, 0.066927], [1.625551, 4.388261, 23.691763], [1.583218, 4.325577, 31.450314], [1.584103, 4.32514, 39.235253], [4.347223, 3.917802, 24.105719], [4.328218, 3.907833, 31.982792], [4.332552, 3.90237, 39.759342], [4.382769, 3.857259, 0.218569], [0.33772, 0.066932, 25.8731], [0.368506, 0.073015, 33.660819], [0.354346, 0.09377, 41.434301], [2.423052, 2.852388, 25.874681], [2.376494, 2.818015, 33.660819], [2.389869, 2.80093, 41.434907], [1.161568, 1.589857, 28.067539], [1.161782, 1.580577, 35.871323], [1.142412, 1.611143, 43.639972], [3.899141, 1.154868, 27.563219], [3.906782, 1.162833, 35.338845], [3.903402, 1.159981, 43.168313], [1.594248, 4.336028, 28.084013], [1.583218, 4.325577, 35.871323], [1.624797, 4.367151, 43.586553], [4.349654, 3.896611, 27.576076], [4.328218, 3.907833, 35.338845], [4.345898, 3.902944, 43.126004], [5.252325, 5.538056, 21.960235], [5.129255, 5.424207, 29.769869], [5.121494, 5.415395, 37.54935], [5.218699, 5.378461, 45.3316], [3.109131, 2.671474, 29.770602], [3.113506, 2.670395, 37.54935], [3.037056, 2.733892, 45.33043], [0.028925, 5.465514, 23.922066], [0.0, 5.489205, 31.716553], [-0.000531, 5.489884, 39.490094], [2.732661, 2.712976, 23.923758], [2.745, 2.744205, 31.716553], [2.747674, 2.741971, 39.491175], [2.774041, 2.762784, 0.017267], [-0.00013, 5.493903, 27.824105], [0.0, 5.489205, 35.605084], [0.011207, 5.465162, 43.376018], [2.752067, 2.751813, 27.82401], [2.745, 2.744205, 35.605084], [2.730743, 2.729483, 43.380306], [2.761758, 5.359062, 25.862707], [2.760424, 5.361286, 33.660819], [2.761052, 5.359396, 41.448131], [5.482458, 2.621007, 25.855314], [5.474576, 2.616286, 33.660819], [5.476221, 2.606091, 41.44103], [2.802194, 0.012595, 21.952557], [2.732366, 0.129713, 29.768749], [2.729576, 0.127124, 37.54935], [2.761105, 0.091687, 45.329697], [0.017482, 2.872445, 29.763557], [0.015424, 2.872124, 37.54935], [-0.009606, 2.825592, 45.370331]]}}, "run_times": ["r²SCAN relaxation of a strained layer in the DFT code, 4 runs (20 atoms): 32 to 94 s each on 16 vCPUs (AMD EPYC, Intel Xeon).", "r²SCAN bands and permittivity of a strained layer in the DFT code, 2 runs (20 atoms): 55 to 151 s each on 16 vCPUs (AMD EPYC, Intel Xeon).", "r²SCAN, HSE06, dielectric-dependent hybrid and spin–orbit levels of a strained layer in the DFT code, 2 runs (20 atoms): 72 to 141 s each on 16 vCPUs (AMD EPYC).", "r²SCAN relaxation of the superlattice (120 atoms): 231 s on 16 vCPUs (Intel Xeon)."]}